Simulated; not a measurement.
{"material": "Rh(111) on N-ended Ta₂N(−12−11) (ε-Fe₂N structure)", "family": "metal films on ceramics with which they would react", "design": {"metal": "Rh(111)", "substrate": "Ta2N(-12-11):N"}, "interface": "Rh(111) on N-ended Ta₂N(−12−11) (ε-Fe₂N structure)", "metal_structure": "fcc", "model": "A clean film on a clean face, at 0 K. It is strained to a common cell with at least six of its atoms to a layer, and never to a smaller one or a multiple of that, even where the two lattices match, so it usually meets the face at many different sites. The work of adhesion is the work to part them, or twice the metal's surface energy if that is less. The contact angle follows from it by the Young–Dupré equation.", "method": "r²SCAN+rVV10 with PAW at 450 eV, in the DFT code. The learned potential PET-MAD searched for the face's reconstruction and the film's placing, and DFT relaxed the lowest that it found, with the ceramic's lower half held and the film's outer layers rigid. There is no dipole correction. Each material's crystal and surface energy, and an insulator's band edges, were calculated once beforehand, and aren't among this design's timed runs.", "check_against_measurements": {"summary": "This method failed its check. On 45 pairs that would react, changes in the work of adhesion were 1.3 J/m² from those of liquid drops, mostly read at second hand, where 0.45 was allowed and predicting none gives 0.94. Under half of the large changes had the right sign. The drops' works were divided by 0.78, for temperature. A real drop lies on the products of its reaction, while this film lies on the unreacted crystal. The angle was not scored, and the height and any barrier are unchecked.", "properties": {}}, "warnings": ["This face's ending names its highest atoms, or an ionic crystal's highest cation, which needn't make up its whole outer plane."], "work_of_adhesion_J_per_m2": 4.41, "work_to_part_J_per_m2": 4.41, "work_to_part_before_sides_relax_J_per_m2": 5.27, "work_to_part_by_PET_MAD_J_per_m2": 3.88, "given_back_as_sides_relax_J_per_m2": {"film": 0.21, "ceramic": 0.65}, "contact_angle_degrees": 49, "metal_surface_energy_J_per_m2": 2.67, "ceramic_surface_energy_mean_of_both_faces_J_per_m2": 2.78, "first_layer_above_highest_ceramic_atom_angstrom": 1.46, "first_layer_to_nearest_ceramic_atom": {"Rh–Ta": {"least_angstrom": 2.39, "mean_angstrom": 2.65, "film_atoms": 8, "film_atoms_near_the_least": 6, "near_means_within_angstrom": 0.35}, "Rh–N": {"least_angstrom": 2.02, "mean_angstrom": 2.78, "film_atoms": 8, "film_atoms_near_the_least": 3, "near_means_within_angstrom": 0.35}}, "in_the_top_angstrom_of_a_cell_of_the_bare_face": "3 N and 2 Ta", "area_angstrom2": 51.1, "film_principal_strains": [0.0423, -0.0146], "angle_as_laid_between_film_shortest_in_plane_bond_and_face_shortest_repeat_degrees": 19.3, "k_mesh": [4, 4, 1], "crystals": ["Ta₂N is indexed in P-31m, with a = 5.279 Å, c = 4.921 Å, as DFT relaxed it. It started from the Materials Project's entry mp-1079438, which PET-MAD relaxed first."], "structure_relaxed_by_PET_MAD": {"cell_angstrom": [[1.424, 7.075, 0.0], [-7.217, 0.0, 0.0], [0.0, 0.0, 27.168]], "elements": ["Ta", "Ta", "Ta", "N", "N", "Ta", "Ta", "Ta", "N", "Ta", "Ta", "Ta", "N", "N", "Ta", "Ta", "Ta", "N", "Ta", "Ta", "Ta", "N", "N", "Ta", "Ta", "Ta", "N", "Ta", "Ta", "Ta", "N", "N", "Ta", "Ta", "Ta", "N", "Rh", "Rh", "Rh", "Rh", "Rh", "Rh", "Rh", "Rh", "Rh", "Rh", "Rh", "Rh", "Rh", "Rh", "Rh", "Rh", "Rh", "Rh", "Rh", "Rh", "Rh", "Rh", "Rh", "Rh", "Rh", "Rh", "Rh", "Rh", "Rh", "Rh", "Rh", "Rh"], "positions_angstrom": [[-5.259, 1.602, 5.676], [0.049, 3.865, 5.649], [-1.993, 6.359, 5.649], [-0.21, 1.796, 5.5], [-4.072, 6.513, 5.501], [-4.311, 4.387, 5.88], [-2.342, 1.981, 5.88], [1.061, 6.776, 5.95], [-0.458, 5.533, 6.813], [-1.964, 4.3, 7.81], [-0.057, 1.908, 7.843], [-3.933, 6.642, 7.844], [-4.104, 4.486, 7.971], [-2.204, 2.166, 7.97], [-2.381, 0.018, 8.198], [-6.243, 4.736, 8.197], [-4.323, 2.368, 8.208], [-5.792, 1.166, 9.18], [1.345, 7.019, 10.164], [-3.882, 4.67, 10.214], [-1.987, 2.329, 10.184], [-2.186, 0.184, 10.397], [-6.027, 4.884, 10.366], [-6.261, 2.762, 10.484], [-4.313, 0.366, 10.45], [-0.945, 5.109, 10.632], [-2.434, 3.891, 11.645], [-3.935, 2.7, 12.624], [-2.082, 0.363, 12.619], [-5.838, 4.961, 12.546], [-6.042, 2.847, 12.653], [-4.187, 0.587, 12.498], [-2.835, 5.592, 12.938], [-0.897, 3.038, 12.866], [-6.234, 0.737, 12.844], [0.909, 6.605, 13.6], [-6.52, 8.087, 15.024], [-4.844, 12.424, 15.225], [-4.39, 9.781, 15.037], [-9.051, 8.91, 15.03], [-8.735, 6.272, 15.112], [-7.02, 10.767, 15.164], [-11.198, 7.117, 15.218], [-9.576, 11.494, 14.942], [-5.988, 9.463, 17.293], [-5.579, 6.832, 17.363], [-3.828, 11.24, 17.329], [-8.531, 10.346, 17.337], [-8.116, 7.713, 17.35], [-6.341, 12.135, 17.373], [-10.638, 8.612, 17.306], [-10.279, 5.914, 17.365], [-5.348, 10.919, 19.481], [-4.98, 8.266, 19.481], [-4.612, 5.613, 19.481], [-7.876, 11.804, 19.481], [-7.508, 9.15, 19.481], [-7.14, 6.498, 19.481], [-10.036, 10.035, 19.481], [-9.668, 7.382, 19.481], [-6.543, 7.971, 21.668], [-4.75, 12.393, 21.668], [-4.382, 9.74, 21.668], [-9.071, 8.856, 21.668], [-8.703, 6.203, 21.668], [-6.91, 10.624, 21.668], [-11.231, 7.087, 21.668], [-9.439, 11.509, 21.668]]}, "structure_relaxed_by_DFT": {"cell_angstrom": [[1.424, 7.075, 0.0], [-7.217, 0.0, 0.0], [0.0, 0.0, 27.168]], "elements": ["Ta", "Ta", "Ta", "N", "N", "Ta", "Ta", "Ta", "N", "Ta", "Ta", "Ta", "N", "N", "Ta", "Ta", "Ta", "N", "Ta", "Ta", "Ta", "N", "N", "Ta", "Ta", "Ta", "N", "Ta", "Ta", "Ta", "N", "N", "Ta", "Ta", "Ta", "N", "Rh", "Rh", "Rh", "Rh", "Rh", "Rh", "Rh", "Rh", "Rh", "Rh", "Rh", "Rh", "Rh", "Rh", "Rh", "Rh", "Rh", "Rh", "Rh", "Rh", "Rh", "Rh", "Rh", "Rh", "Rh", "Rh", "Rh", "Rh", "Rh", "Rh", "Rh", "Rh"], "positions_angstrom": [[-5.259, 1.602, 5.676], [0.049, 3.865, 5.649], [-1.993, 6.359, 5.649], [-0.21, 1.796, 5.5], [-4.072, 6.513, 5.501], [-4.311, 4.387, 5.88], [-2.342, 1.981, 5.88], [1.061, 6.776, 5.95], [-0.458, 5.533, 6.813], [-1.964, 4.3, 7.81], [-0.057, 1.908, 7.843], [-3.933, 6.642, 7.844], [-4.104, 4.486, 7.971], [-2.204, 2.166, 7.97], [-2.381, 0.018, 8.198], [-6.243, 4.736, 8.197], [-4.323, 2.368, 8.208], [-5.792, 1.166, 9.18], [1.361, 7.023, 10.163], [-3.876, 4.68, 10.184], [-1.984, 2.326, 10.168], [-2.169, 0.176, 10.377], [-6.034, 4.899, 10.351], [-6.257, 2.766, 10.472], [-4.307, 0.369, 10.449], [-0.964, 5.108, 10.57], [-2.446, 3.884, 11.619], [-3.96, 2.683, 12.619], [-2.081, 0.342, 12.574], [-5.836, 4.99, 12.507], [-6.054, 2.858, 12.614], [-4.184, 0.58, 12.496], [-2.874, 5.59, 12.919], [-0.91, 3.012, 12.845], [-6.251, 0.715, 12.82], [0.881, 6.581, 13.6], [-6.511, 8.082, 15.012], [-4.836, 12.401, 15.183], [-4.376, 9.766, 14.943], [-9.013, 8.908, 14.988], [-8.738, 6.258, 15.077], [-6.985, 10.763, 15.123], [-11.216, 7.088, 15.181], [-9.558, 11.471, 14.939], [-5.974, 9.453, 17.257], [-5.576, 6.816, 17.32], [-3.809, 11.231, 17.278], [-8.513, 10.34, 17.267], [-8.112, 7.69, 17.291], [-6.329, 12.119, 17.325], [-10.622, 8.589, 17.237], [-10.267, 5.905, 17.308], [-5.335, 10.909, 19.419], [-4.968, 8.256, 19.419], [-4.6, 5.603, 19.419], [-7.864, 11.793, 19.419], [-7.496, 9.14, 19.419], [-7.128, 6.487, 19.419], [-10.024, 10.024, 19.419], [-9.656, 7.371, 19.419], [-6.53, 7.961, 21.606], [-4.738, 12.382, 21.606], [-4.37, 9.73, 21.606], [-9.058, 8.845, 21.606], [-8.691, 6.192, 21.606], [-6.898, 10.614, 21.606], [-11.219, 7.076, 21.606], [-9.426, 11.498, 21.606]]}, "notes_on_the_results": {"warnings": ["By PET-MAD's energies of known phases, these two would react, by 0.36 eV an atom. This is their contact before any new phase has grown."]}, "run_times": ["search of a film's placings with PET-MAD (68 atoms): 31 s on 16 vCPUs (Intel Xeon).", "r²SCAN+rVV10 relaxation of a slab, 5 runs (32 to 68 atoms): 62 to 383 s each on 16 vCPUs (Intel Xeon)."]}